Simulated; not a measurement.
{"formula": "CaNiPtSi2", "space_group": "I-4m2", "property": "orbital make-up of the electronic states", "method": {"name": "r²SCAN, with Löwdin's projections of the states", "program": "our DFT code", "known_error": "In our tests on 61 crystals, our DFT code and VASP agreed within 0.05 eV on a centre and 1 point on a share nine times in ten, but another choice of orbitals often changes a share by 10 to 60% of itself, and typically moves a centre by 0.1 eV, or by 0.3 for an early metal's d and 0.7 for a metal's p."}, "notes": ["Our DFT code projects the states on free atoms' orbitals, made orthogonal by Löwdin's method, and our own script averages over energy, so counts and shares are approximate.", "A shell's centre is the mean energy of the middle 80% of its filled states, over all its element's atoms, and its marks are the means around their 10% and 90% points. Its count includes its share of the bonds, so a formally empty shell has one too.", "Energies are from the Fermi level, and states are counted down to −12 eV, or −17 for Si 3p. A shell may have gaps between its marks, so its centre is a mean and needn't be a level. Weight in a distant band can pull a mark far out, and the centre too.", "Densities of states are of both spins, and are converged to about 5%, except beside narrow peaks and in dips. Those at the Fermi level are averaged over about 0.1 eV, so beside a steep edge they take in its tail.", "The rest of the states lies in shells that aren't named, such as most elements' outer s, or in no orbital, as between the atoms. Most metals' empty p shells aren't projected on, so their neighbours' counts and shares take in part of that weight.", "The empty d shell of Ca is projected on for the shares, and not for the counts.", "The d shell of Ca is wide enough to take in part of the neighbours' states, so its weight at the Fermi level can be too high.", "These states are calculated without spin–orbit coupling, which would split Pt 5d."], "values": {"filled_shells": {"Ni 3d": {"electrons_per_atom": 8.9, "centre_eV": -2.17, "lower_mark_eV": -3.5, "upper_mark_eV": -0.8}, "Pt 5d": {"electrons_per_atom": 9.0, "centre_eV": -4.62, "lower_mark_eV": -6.5, "upper_mark_eV": -2.1}, "Si 3p": {"electrons_per_atom": 3.2, "centre_eV": -3.87, "lower_mark_eV": -6.9, "upper_mark_eV": -0.8}}, "states_at_the_fermi_level_per_eV_per_atom": 0.54, "mean_states_per_eV_per_atom_in_ranges_from_the_fermi_level": {"−1.5 to 0 eV": 0.54, "−0.3 to 0 eV": 0.56, "0 to 0.3 eV": 0.53, "0 to 1.5 eV": 0.38}, "shares_at_the_fermi_level_percent": {"Si 3p": 30, "Ni 3d": 29, "Pt 5d": 16, "Ca 3d": 13, "the rest": 12}, "states_at_the_fermi_level_per_eV_per_atom_of_its_element": {"Ca 3d": 0.35, "Ni 3d": 0.79, "Pt 5d": 0.44, "Si 3p": 0.4}}, "structure": {"cell": {"a": 4.06, "c": 9.879}, "sites": [["Ca", "2a", 0, 0, 0], ["Ni", "2c", 0, 0.5, 0.25], ["Pt", "2d", 0, 0.5, 0.75], ["Si", "4e", 0, 0, 0.376]], "relaxed_in": "r²SCAN", "starting_structure": "a calculated one from the Alexandria database"}, "ground_state": {"method": "r²SCAN", "program": "our DFT code", "energy_above_hull_meV_per_atom": 13, "magnetic_order": "none"}, "notes_on_the_results": {"notes": ["Within 1.5 eV of the Fermi level the density of states, per eV and atom and averaged over about 0.1 eV, is highest (0.73) at −1.30 eV. It stays above half of that from −1.53 to +0.72 eV, which reaches beyond those 1.5 eV. Within 1.5 eV of the Fermi level it is lowest (0.24) at the upper end of that range."]}, "run_times": {"this_property": ["Our DFT code, r²SCAN single point with density of states, 2 runs (5 atoms, 10×10×10 k-mesh, 18×18×18 k-mesh for the density of states): 38 to 49 s each on 4 vCPUs (AMD EPYC).", "Of these, the runs added for the analysis of the shells (methods run: r²SCAN) used 3.3 vCPU-minutes.", "Of these, the runs added for the analysis of the Fermi level (methods run: r²SCAN) used 2.5 vCPU-minutes.", "A calculation may also rest on runs that weren't added for it."]}}